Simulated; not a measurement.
{"formula": "YAuAl4Ge2", "space_group": "R-3m", "property": "optical response and colour of a metal", "method": {"name": "r²SCAN", "program": "dft", "known_error": "In our tests on 21 metals, its reflectance near 633 nm missed the measured one by 4 percentage points in the median, but by 19 to 28 in copper, TiN and AuAl₂, and in an earlier test by 38 in VN."}, "notes": ["The spectrum is that of independent particles, without local fields or spin–orbit coupling. The free electrons' damping isn't calculated, but taken as 0.1 eV. The transitions between bands are smeared by 0.1 eV, and their lifetimes, which would smooth peaks and dips, are left out.", "A reflectance is a flat surface's at normal incidence, and the colour is that of its mirror reflection in daylight. They and ε are means over polarisations. The film is free-standing and has that mean ε, and the sunlight is AM1.5G. The sphere is far smaller than the wavelength, and a value for a range is a mean over photon energy.", "The lowest plasmon is taken as the first energy at which ε₁ rises through zero with an ε₂ under 2, or under 5 if that zero is sharp. The strongest peak of energy loss can lie far higher. Over 8 eV ε₁ often grazes zero, so the plasmon can be many eV wide, and another zero could have counted. Its energy hasn't been tested against measurement."], "structure": {"cell": {"a": 4.206, "c": 30.967}, "sites": [["Y", "3a", 0, 0, 0], ["Au", "3b", 0, 0, 0.5], ["Al", "6c", 0, 0, 0.1925], ["Al", "6c", 0, 0, 0.4169], ["Ge", "6c", 0, 0, 0.2775]], "relaxed_in": "r²SCAN", "starting_structure": "a guess, made by putting other elements into another crystal's structure, and relaxing or resizing it with learned potentials"}, "values": {"unscreened_plasma_energy_of_free_electrons_eV": 3.89, "least_unscreened_plasma_energy_over_polarisations_eV": 2.05, "polarisation_of_plasmon_and_onset": "across c", "lowest_plasmon_eV": 15.43, "interband_onset_eV": null, "reflectance_percent": {"450 nm": 51, "550 nm": 51, "633 nm": 45, "650 nm": 45}, "permittivity_at_633_nm": {"ε1": 15, "ε2": 16}, "interband_ε2": {"0.5 eV": 18, "0.75 eV": 15, "1 eV": 8.6, "1.25 eV": 10, "1.5 eV": 14, "2 eV": 16, "3 eV": 16, "5 eV": 10}, "colour_CIELAB": {"L*": 76, "a*": -4, "b*": -1, "C*": 4}, "sunlight_absorbed_by_an_opaque_piece_percent": 51, "daylight_through_a_10_nm_film_percent": 20, "width_of_hyperbolic_range_eV": 0.22, "absorption_of_a_small_sphere_in_water_um2_per_um3": {"400 to 700 nm": 10, "700 to 1350 nm": 6.2}, "mean_interband_ε2_from_800_to_2500_nm": 13}, "ground_state": {"method": "r²SCAN", "program": "dft", "energy_above_hull_meV_per_atom": 0, "magnetic_order": "none"}, "notes_on_the_results": {"notes": ["The free electrons' plasma energy is 3.89 eV (4.5 across c and 2.0 along c). The plasmon is given for light polarised across c, where the crystal conducts best. That polarisation's ε₁ first rises through zero at 1.11 eV, but with an ε₂ of 7.9 that is too damped to count as a plasmon. The lowest zero that is sharp, or has little loss, is the plasmon at 15.43 eV.", "Up to 8 eV, the mean ε₂ of the transitions between bands has local peaks of 19 at 0.6 eV, 24 at 2.4 eV and 22 at 4.0 eV. For light polarised across c, the ε₂ of the transitions between bands is already over 1 at 0.3 eV, the lowest energy that is looked at, so no onset is given. A clear window, in which it stays under 1 just above the plasmon, is looked for only where the plasmon lies under 5 eV.", "At 633 nm, depending on the polarisation, it reflects 43% across c and 50% along c, a contrast of 7 points.", "Between 0.5 and 5 eV, a small sphere of it in water absorbs with its most prominent peak at 1.07 eV, where its cross-section for each volume is 9.6 μm² per μm³ and ε is −2.0 + 8.2i for the polarisation that absorbs most. By 5 eV that cross-section has risen further, to 43. The sphere's plasmon needs ε₁ near −3.5 and a small ε₂.", "From 0.43 eV to 0.65 eV the crystal is hyperbolic: ε₁ is negative for one polarisation and positive for another, and in both larger in size than ε₂. The loss matters least at 0.52 eV, where ε is −51 + 35i across c and 21 + 15i along c. Its lower end is set by the positive ε₁, and just beyond it ε is 13 + 14i along c. Its upper end is set by the positive ε₁, and just beyond it ε is 20 + 20i along c."]}, "run_times": {"this_property": ["r²SCAN single point with independent-particle optics (8 atoms, 432 k-points, 51 empty bands, k·p interpolation between the k-points): 14 min on 4 vCPUs (AMD EPYC)."]}}